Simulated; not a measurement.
{"formula": "Sr(BrO3)2·H2O", "space_group": "C2/c", "property": "orbital make-up of the electronic states", "method": {"name": "r²SCAN, with Löwdin's projections of the states", "program": "our DFT code", "known_error": "In our tests on 61 crystals, our DFT code and VASP agreed within 0.05 eV on a centre and 1 point on a share nine times in ten, but another choice of orbitals often changes a share by 10 to 60% of itself, and typically moves a centre by 0.1 eV, or by 0.3 for an early metal's d and 0.7 for a metal's p."}, "notes": ["Our DFT code projects the states on free atoms' orbitals, made orthogonal by Löwdin's method, and our own script averages over energy, so counts and shares are approximate.", "A shell's centre is the mean energy of the middle 80% of its filled states, over all its element's atoms, and its marks are the means around their 10% and 90% points. Its count includes its share of the bonds, so a formally empty shell has one too.", "What a shell has below the lowest energy that is counted, as in the 2s bands of N, O and F, is left out, so its count can be short.", "Energies are from the valence-band top, and states are counted down to −12 eV. A shell may have gaps between its marks, so its centre is a mean and needn't be a level. Weight in a distant band can pull a mark far out, and the centre too.", "The shares of the highest filled and the lowest empty state are means over any states that are degenerate with them. Those within 0.3 eV can differ, since a flatter band nearby can outweigh that state.", "The rest of the states lies in shells that aren't named, such as most elements' outer s, or in no orbital, as between the atoms. Most metals' empty p shells aren't projected on, so their neighbours' counts and shares take in part of that weight.", "The empty d shell of Sr is projected on for the shares, and not for the counts.", "The d shell of Sr is wide enough to take in part of the neighbours' states, so its weight in the filled states can be too high.", "These states are calculated without spin–orbit coupling, which would split Br 4p.", "The remaining notes are on the crystal's structure and ground state.", "The gap in r²SCAN is typically 20 to 30% too narrow, by our tests."], "structure": {"cell": {"a": 12.748, "b": 7.612, "c": 8.877, "beta": 132.76}, "sites": [["Sr", "4e", 0, 0.1512, 0.25], ["H", "8f", 0.0331, 0.2511, 0.8645], ["Br", "8f", 0.1931, 0.4748, 0.6978], ["O", "4e", 0, 0.8224, 0.25], ["O", "8f", 0.0953, 0.3407, 0.1051], ["O", "8f", 0.1415, 0.0456, 0.6217], ["O", "8f", 0.1893, 0.4121, 0.5143]], "relaxed_in": "r²SCAN", "starting_structure": "a calculated one from the Materials Project"}, "values": {"filled_shells": {"H 1s": {"electrons_per_atom": 0.4, "centre_eV": -6.28, "lower_mark_eV": -7.0, "upper_mark_eV": -3.1}, "Br 4p": {"electrons_per_atom": 2.4, "centre_eV": -5.81, "lower_mark_eV": -6.9, "upper_mark_eV": -3.2}, "O 2p": {"electrons_per_atom": 4.8, "centre_eV": -2.15, "lower_mark_eV": -6.1, "upper_mark_eV": -0.4}}, "shares_within_0.3_eV_of_the_valence_band_top_percent": {"O 2p": 90, "Br 4p": 4, "the rest": 5}, "shares_within_0.3_eV_of_the_conduction_band_bottom_percent": {"Br 4p": 47, "O 2p": 35, "Sr 4d": 2, "H 1s": 1, "the rest": 15}, "shares_of_the_highest_filled_state_percent": {"O 2p": 91, "Br 4p": 3, "the rest": 5}, "shares_of_the_lowest_empty_state_percent": {"Br 4p": 47, "O 2p": 33, "Sr 4d": 2, "H 1s": 1, "the rest": 16}}, "ground_state": {"method": "r²SCAN", "program": "our DFT code", "energy_above_hull_meV_per_atom": 89, "magnetic_order": "none"}, "run_times": {"this_property": ["Our DFT code, r²SCAN single point with density of states, 2 runs (24 atoms, 5×5×5 k-mesh, 10×10×10 k-mesh for the density of states): 51 to 70 s each on 16 vCPUs (AMD EPYC).", "Of these, the runs added for the analysis of the shells (methods run: r²SCAN) used 14 vCPU-minutes.", "Of these, the runs added for the analysis of the band edges (methods run: r²SCAN) used 19 vCPU-minutes.", "A calculation may also rest on runs that weren't added for it."]}}